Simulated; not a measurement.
{"material": "amorphous Ti₀.₆Al₀.₄O₁.₃₁N₀.₃₃ on monolayer MoS₂", "family": "amorphous insulators on monolayer channels", "design": {"channel": "MoS2", "host": "Ti", "guest": "Al", "share": 0.4, "nitrogen": 0.2}, "what": "band alignment of amorphous Ti₀.₆Al₀.₄O₁.₃₁N₀.₃₃ and monolayer MoS₂, as the mean of 16 stacks", "method": "A stack is periodic, with one perfect trigonal prismatic sheet of 12 formula units between the two faces of a film of the insulator. The film was melted and quenched alone by the learned potential PET-MAD, with every mass set to 25 u, and four hydrogens on each face, which extra anions balance (two H₂O in an oxide). Restraints kept it within 21 Å, the anions apart, and each hydrogen on an anion near its face. That potential, with D3's dispersion, laid the sheet on the film and set the stack's height. Then r²SCAN+rVV10 relaxed its atoms for up to about eight steps at Γ, and r²SCAN at one other k-point lined up the sheet and the film's middle by the potentials at their atoms. The insulator's edges are medians over 6 cells of the glass alone, which PET-MAD quenched and r²SCAN relaxed. They are from PBE0 with 1/ε∞ of exact exchange, in one snapshot of PET-MAD's zero-point and 300 K vibrations. The sheet is cut from the 2H crystal, as r²SCAN+rVV10 relaxes that. Its edges are the free sheet's in HSE06, each moved as spin–orbit coupling moves r²SCAN's. The code is our DFT code, but for the crystal, the spin–orbit shifts and the glass's ε∞, which are VASP's. The optical permittivity is from r²SCAN in VASP.", "check_against_measurements": {"summary": "This method failed its check, against 20 barriers for holes by photoemission on MoS₂ and WS₂ of one or more layers. A change of insulator was 1.31 eV off (root mean square), where 0.5 was allowed and predicting no change gives 1.28. The values were 1.0 eV off, and the worst, one each of TiO₂ and ZnO, 2.5 eV. Three changes of channel on silica were 0.95 eV off, against 0.57. Six conduction edges by internal photoemission were from 0.4 eV too low to 1.4 eV too high. These figures are from before hydrogen was tethered to the anions in the melt. The channel's gap, which the barrier for electrons subtracts, is unchecked, as are the density, the permittivity and the bonds.", "properties": {}}, "caveats": ["The barriers rest on the dipoles of the film's faces, which the potential and the assumed amount of hydrogen set, and the standard errors leave that out. The potential feels no long-range field, and nothing keeps a film unpolarised. So a stack's barriers are for the film's middle, between faces whose own can differ by 2 eV. An insulator that is grown on a sheet may meet it quite differently, and its screening of the sheet's gap isn't included.", "A stack has a gap if r²SCAN gives it over 0.3 eV at its one k-point. The others are averaged in, and the mean is unsound if they are the majority.", "By our own rule, a cell is partly crystallised if its cations' strongest Bragg peak is over half a perfect crystal's. Glassy ones have 0.15 to 0.4 of it, and some lie between.", "The hybrid's gaps of these glasses can miss those of real films by about 2 eV either way. Silica's is 9.9 eV against a measured 8.9 (Afanas'ev and Stesmans, 2000).", "The quick quench leaves defects in some films, such as molecules of water, or silicon with under four anions."], "against_photoemission": "This very pair wasn't compared. In the check's TiO₂ on monolayer MoS₂, the barrier for holes is within 0.1 eV of one group's measured value. In the check's TiO₂ on multilayer MoS₂, the barrier for holes is 2.49 eV above one group's measured value. Those two groups' measurements conflict by about 2.5 eV, once the calculated change with thickness is allowed for. Nitrogen moves the valence edge, and this design may miss by another amount.", "percent_of_stacks_with_a_gap": 100.0, "channel_gap_ev": 2.088, "values": {"electron_barrier_ev": 0.739, "hole_barrier_ev": 1.278, "insulator_gap_ev": 4.106, "density_g_cm3": 3.431, "optical_permittivity": 4.802}, "standard_errors_of_sampling": {"electron_barrier_ev": 0.088, "hole_barrier_ev": 0.095, "insulator_gap_ev": 0.126, "density_g_cm3": 0.046, "optical_permittivity": 0.091}, "standard_deviation_between_stacks_ev": 0.259, "with_the_glass_edges_from": {"r2scan": {"electron_barrier_ev": -0.042, "hole_barrier_ev": 0.553}, "hse06": {"electron_barrier_ev": 0.43, "hole_barrier_ev": 1.111}, "dielectric_dependent_pbe0_at_rest": {"electron_barrier_ev": 0.659, "hole_barrier_ev": 1.297}}, "partly_crystallised_but_counted_with_the_rest": {"stacks": "0 of 16", "cells_of_the_glass": "0 of 6"}, "estimate_for_four_sheets": {"how": "No such stack was calculated. Four free sheets' edges are placed by the potentials at their outermost sheet's atoms, in the monolayer's line-up. They are from a 6×6 k-mesh, which can widen the gap by about 0.1 eV.", "electron_barrier_ev": 0.747, "hole_barrier_ev": 1.818, "channel_gap_ev": 1.541}, "definitions": "The barrier for holes is the channel's valence edge less the insulator's, and that for electrons is the insulator's conduction edge less the channel's. By our own rule, the glass's valence edge passes over one filled level for every 20 anions, which in oxides usually puts it 0.2 to 0.7 eV under the highest, and with nitrogen can put it further. Its conduction edge passes over up to as many empty levels that are spread over fewer than ten atoms.", "run_times": ["r²SCAN and HSE06 on the channel in our DFT code, 2 runs (3 to 12 atoms): 8 to 30 s each on 16 vCPUs (AMD EPYC, Intel Xeon).", "melt, quench and vibrations of the glass with PET-MAD, 6 runs (113 atoms): 2,168 to 2,522 s each on 4 vCPUs (AMD EPYC).", "r²SCAN relaxation of the glass in our DFT code, 6 runs (113 atoms): 167 to 405 s each on 16 vCPUs (AMD EPYC).", "levels of the glass in our DFT code, once with HSE06 and twice with dielectric-dependent PBE0, 6 runs (113 atoms): 257 to 514 s each on 16 vCPUs (AMD EPYC).", "melt and quench of the film with PET-MAD, 16 runs (138 atoms): 1,453 to 4,272 s each on 4 vCPUs (AMD EPYC, Intel Xeon).", "relaxation of the sheet on the film with PET-MAD and D3, 16 runs (174 atoms): 277 to 660 s each on 4 vCPUs (AMD EPYC, Intel Xeon).", "r²SCAN+rVV10 relaxation of the stack in our DFT code, 16 runs (174 atoms): 69 to 223 s each on 16 vCPUs (AMD EPYC, Intel Xeon)."]}